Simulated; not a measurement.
{"series": "A free film of polar orthorhombic (Pca2₁) ZrO2 with (111) faces, 5 layers of cations thick, at its crystal's own lattice, with n × (OH⁻ added on the polarisation's positive face and H⁺ added on its negative one) in the cell", "what_changes": "the number n", "about": "These values are gathered from the members' own records, and the series may have further members that aren't given here. A pair of members is compared in the methods that have both. The methods disagree on it if two put it in opposite orders, each by more than any stated margin, and it's otherwise too close to tell if one is within that margin. Signs are counted likewise. A percentage is null where the mean size is within the margin. Agreement between methods doesn't show that they're right.", "quantities": [{"quantity": "the film's energy over the compound's usual crystal, against free H2O at 0 K, in meV per cation", "methods_and_checks": ["Single points, in VASP unless another code is named, on r²SCAN+rVV10 structures that the learned potential PET-MAD searched, at 0 K with static nuclei. One-shot HSE06 is HSE06's energy and levels on r²SCAN+rVV10's orbitals, without self-consistency. It hasn't been checked against measurements. A search with twice the effort, from another seed, found a lower form, by over 0.02 J/m², in 3 of 34 films with an ending or moved ions that keep their phase. The largest gain was 0.09 J/m², or 8% of their mean surface energy. The records give the forms so found, but a film with no such start may have missed as much."], "members": [{"member": "n = 1", "r²SCAN+rVV10": 368.1, "r²SCAN": 325.3, "PBEsol": 318.3, "LDA": 353.4, "one-shot HSE06": 323.9}, {"member": "n = 2", "note": "It has left its phase, as it was cut.", "r²SCAN+rVV10": 282.5, "r²SCAN": 254.9, "PBEsol": 248.0, "LDA": 258.2, "one-shot HSE06": 272.5}], "agreement": {"margin": 3.0, "all methods": {"on_each_member's_sign": {"agree": 2, "disagree": 0}, "on_each_pair's_order": {"agree": 1, "disagree": 0}}, "r²SCAN against r²SCAN+rVV10": {"on_each_member's_sign": {"agree": 2, "disagree": 0}, "on_each_pair's_order": {"agree": 1, "disagree": 0}, "mean_difference": -35.2, "mean_absolute_difference_as_percent_of_the_mean_size": 10.8, "mean_absolute_difference_in_changes_between_members_as_percent_of_their_mean_size": 17.8}, "PBEsol against r²SCAN+rVV10": {"on_each_member's_sign": {"agree": 2, "disagree": 0}, "on_each_pair's_order": {"agree": 1, "disagree": 0}, "mean_difference": -42.2, "mean_absolute_difference_as_percent_of_the_mean_size": 13.0, "mean_absolute_difference_in_changes_between_members_as_percent_of_their_mean_size": 17.9}, "LDA against r²SCAN+rVV10": {"on_each_member's_sign": {"agree": 2, "disagree": 0}, "on_each_pair's_order": {"agree": 1, "disagree": 0}, "mean_difference": -19.5, "mean_absolute_difference_as_percent_of_the_mean_size": 6.0, "mean_absolute_difference_in_changes_between_members_as_percent_of_their_mean_size": 11.2}, "one-shot HSE06 against r²SCAN+rVV10": {"on_each_member's_sign": {"agree": 2, "disagree": 0}, "on_each_pair's_order": {"agree": 1, "disagree": 0}, "mean_difference": -27.1, "mean_absolute_difference_as_percent_of_the_mean_size": 8.3, "mean_absolute_difference_in_changes_between_members_as_percent_of_their_mean_size": 40.0}}}, {"quantity": "the film's gap, in eV", "methods_and_checks": ["Single points, in VASP unless another code is named, on r²SCAN+rVV10 structures that the learned potential PET-MAD searched, at 0 K with static nuclei. One-shot HSE06 is HSE06's energy and levels on r²SCAN+rVV10's orbitals, without self-consistency. The crystals' ionisation energies in HSE06, one-shot or self-consistent, against 9 from photoemission on oxides and GaN: 7% off on average (our mark is 10%), and 3 are too large in size; the changes between them are 71% off (mark 50%), and 24 of 27 go the right way. This missed our marks. A search with twice the effort, from another seed, found a lower form, by over 0.02 J/m², in 3 of 34 films with an ending or moved ions that keep their phase. The largest gain was 0.09 J/m², or 8% of their mean surface energy. The records give the forms so found, but a film with no such start may have missed as much. With hydrogen on the faces, the levels depend on which of several nearly tied arrangements is lowest. In 33 of our first 94 watered films with several forms, those within 0.1 eV of each other differed by over 0.5 eV in the vacuum's step, and by up to 1.9 eV, or 30% of an ionisation energy. One-shot gaps are wider than self-consistent ones by 10% in TiO2, 32% in CeO2, and within 5% of them in our other compounds that had both."], "members": [{"member": "n = 1", "r²SCAN+rVV10": 4.1, "one-shot HSE06": 5.32}, {"member": "n = 2", "note": "It has left its phase, as it was cut.", "r²SCAN+rVV10": 4.23, "one-shot HSE06": 5.4}], "agreement": {"margin": 0.05, "one-shot HSE06 against r²SCAN+rVV10": {"on_each_member's_sign": {"agree": 2, "disagree": 0}, "on_each_pair's_order": {"agree": 1, "disagree": 0}, "mean_difference": 1.2, "mean_absolute_difference_as_percent_of_the_mean_size": 28.7, "mean_absolute_difference_in_changes_between_members_as_percent_of_their_mean_size": 38.5}}}, {"quantity": "the energy of the change from the bare film, against free H2O at 0 K, in eV for each pair of charges", "methods_and_checks": ["Single points, in VASP unless another code is named, on r²SCAN+rVV10 structures that the learned potential PET-MAD searched, at 0 K with static nuclei. One-shot HSE06 is HSE06's energy and levels on r²SCAN+rVV10's orbitals, without self-consistency. It hasn't been checked against measurements. A search with twice the effort, from another seed, found a lower form, by over 0.02 J/m², in 3 of 34 films with an ending or moved ions that keep their phase. The largest gain was 0.09 J/m², or 8% of their mean surface energy. The records give the forms so found, but a film with no such start may have missed as much."], "members": [{"member": "n = 1", "r²SCAN+rVV10": -2.41, "r²SCAN": -2.197, "PBEsol": -2.055, "LDA": -2.495, "one-shot HSE06": -1.882}, {"member": "n = 2", "note": "It has left its phase, as it was cut.", "r²SCAN+rVV10": -2.06, "r²SCAN": -1.802, "PBEsol": -1.731, "LDA": -2.2, "one-shot HSE06": -1.455}], "agreement": {"margin": 0.03, "all methods": {"on_each_member's_sign": {"agree": 2, "disagree": 0}, "on_each_pair's_order": {"agree": 1, "disagree": 0}}, "r²SCAN against r²SCAN+rVV10": {"on_each_member's_sign": {"agree": 2, "disagree": 0}, "on_each_pair's_order": {"agree": 1, "disagree": 0}, "mean_difference": 0.236, "mean_absolute_difference_as_percent_of_the_mean_size": 10.5, "mean_absolute_difference_in_changes_between_members_as_percent_of_their_mean_size": 12.9}, "PBEsol against r²SCAN+rVV10": {"on_each_member's_sign": {"agree": 2, "disagree": 0}, "on_each_pair's_order": {"agree": 1, "disagree": 0}, "mean_difference": 0.342, "mean_absolute_difference_as_percent_of_the_mean_size": 15.3, "mean_absolute_difference_in_changes_between_members_as_percent_of_their_mean_size": 7.4}, "LDA against r²SCAN+rVV10": {"on_each_member's_sign": {"agree": 2, "disagree": 0}, "on_each_pair's_order": {"agree": 1, "disagree": 0}, "mean_difference": -0.113, "mean_absolute_difference_as_percent_of_the_mean_size": 5.0, "mean_absolute_difference_in_changes_between_members_as_percent_of_their_mean_size": 15.7}, "one-shot HSE06 against r²SCAN+rVV10": {"on_each_member's_sign": {"agree": 2, "disagree": 0}, "on_each_pair's_order": {"agree": 1, "disagree": 0}, "mean_difference": 0.567, "mean_absolute_difference_as_percent_of_the_mean_size": 25.3, "mean_absolute_difference_in_changes_between_members_as_percent_of_their_mean_size": 22.0}}}, {"quantity": "the vacuum's level beside the polarisation's negative face, over that beside its positive one, in eV", "methods_and_checks": ["Single points, in VASP unless another code is named, on r²SCAN+rVV10 structures that the learned potential PET-MAD searched, at 0 K with static nuclei. One-shot HSE06 is HSE06's energy and levels on r²SCAN+rVV10's orbitals, without self-consistency. It hasn't been checked against measurements. A search with twice the effort, from another seed, found a lower form, by over 0.02 J/m², in 3 of 34 films with an ending or moved ions that keep their phase. The largest gain was 0.09 J/m², or 8% of their mean surface energy. The records give the forms so found, but a film with no such start may have missed as much. With hydrogen on the faces, the levels depend on which of several nearly tied arrangements is lowest. In 33 of our first 94 watered films with several forms, those within 0.1 eV of each other differed by over 0.5 eV in the vacuum's step, and by up to 1.9 eV, or 30% of an ionisation energy."], "members": [{"member": "n = 1", "r²SCAN+rVV10": -0.38, "r²SCAN": -0.39, "PBEsol": -0.36, "LDA": -0.36}, {"member": "n = 2", "note": "It has left its phase, as it was cut.", "r²SCAN+rVV10": -0.02, "r²SCAN": -0.02, "PBEsol": -0.02, "LDA": -0.02}], "agreement": {"margin": 0.05, "all methods": {"on_each_member's_sign": {"agree": 1, "disagree": 0, "too_close_to_tell": 1}, "on_each_pair's_order": {"agree": 1, "disagree": 0}}, "r²SCAN against r²SCAN+rVV10": {"on_each_member's_sign": {"agree": 1, "disagree": 0, "too_close_to_tell": 1}, "on_each_pair's_order": {"agree": 1, "disagree": 0}, "mean_difference": -0.005, "mean_absolute_difference_as_percent_of_the_mean_size": 2.5, "mean_absolute_difference_in_changes_between_members_as_percent_of_their_mean_size": 2.8}, "PBEsol against r²SCAN+rVV10": {"on_each_member's_sign": {"agree": 1, "disagree": 0, "too_close_to_tell": 1}, "on_each_pair's_order": {"agree": 1, "disagree": 0}, "mean_difference": 0.01, "mean_absolute_difference_as_percent_of_the_mean_size": 5.0, "mean_absolute_difference_in_changes_between_members_as_percent_of_their_mean_size": 5.6}, "LDA against r²SCAN+rVV10": {"on_each_member's_sign": {"agree": 1, "disagree": 0, "too_close_to_tell": 1}, "on_each_pair's_order": {"agree": 1, "disagree": 0}, "mean_difference": 0.01, "mean_absolute_difference_as_percent_of_the_mean_size": 5.0, "mean_absolute_difference_in_changes_between_members_as_percent_of_their_mean_size": 5.6}}}]}